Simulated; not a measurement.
{"formula": "SrRuO3", "space_group": "P6_3/mmc", "property": "Bader charges", "method": {"name": "r²SCAN, with Bader's analysis of the density", "program": "our DFT code", "known_error": "In our tests on over 100 crystals, our DFT code's and VASP's mean charges of an element differed by 0.01 e in the median, and by about 0.3 e at most, in perchlorates, where our DFT code's match a calculation with all the electrons."}, "notes": ["Sites are numbered by element in the order of the structure's list, and are given only where an element's atoms differ by 0.05 e or more.", "A Bader charge is not an oxidation state: in a salt it's usually smaller, and in an alloy it also counts how the atoms share the space.", "Our own script averages the atoms' charges, and gives any maximum of the density on a bond between two like atoms of a non-metal or metalloid to those atoms.", "Electrons between the atoms, as in an electride, count as an atom's unless the density has a maximum there.", "The remaining notes are on the crystal's structure and ground state.", "Without a U, r²SCAN can turn an insulating oxide or halide with moments into a metal.", "r²SCAN can give a metal moments that are too large, or that the real one lacks, and can choose the wrong order."], "caution": "The crystal's structure or ground state is in some doubt; see the notes after the results.", "values": {"mean_charges_e": {"Sr": 1.67, "Ru": 1.76, "O": -1.14}, "charges_of_unlike_sites_e": {"O1": -1.18, "O2": -1.11}, "mean_basin_volumes_Å3": {"Sr": 16.4, "Ru": 10.1, "O": 12.2}}, "structure": {"cell": {"a": 5.584, "c": 9.354}, "sites": [["Sr", "2a", 0, 0, 0], ["Sr", "2c", "1/3", "2/3", 0.25], ["Ru", "4f", "1/3", "2/3", 0.6188], ["O", "6g", 0.5, 0, 0], ["O", "6h", 0.8295, 0.659, 0.25]], "relaxed_in": "r²SCAN", "starting_structure": "a calculated one from the Open Quantum Materials Database"}, "ground_state": {"method": "r²SCAN", "program": "our DFT code", "energy_above_hull_meV_per_atom": 44, "magnetic_order": "antiferromagnetic"}, "notes_on_the_results": {"notes": ["The remaining notes are on the crystal's structure and ground state.", "The crystal lies 44 meV per atom above another structure of this formula, one from the Materials Project in space group Pnma.", "The ground state leaves out spin–orbit coupling, which is strong on Ru, and can change or remove the moments, and with them the order and any gap."]}, "run_times": {"this_property": ["Our DFT code, r²SCAN single point with Bader charges (20 atoms, 486 k-points, spin-polarised): 38 s on 16 vCPUs (AMD EPYC)."]}}